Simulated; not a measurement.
{"formula": "SrNi2As2", "space_group": "I4/mmm", "property": "orbital make-up of the electronic states", "method": {"name": "r²SCAN, with Löwdin's projections of the states", "program": "our DFT code", "known_error": "In our tests on 61 crystals, our DFT code and VASP agreed within 0.05 eV on a centre and 1 point on a share nine times in ten, but another choice of orbitals often changes a share by 10 to 60% of itself, and typically moves a centre by 0.1 eV, or by 0.3 for an early metal's d and 0.7 for a metal's p."}, "notes": ["Our DFT code projects the states on free atoms' orbitals, made orthogonal by Löwdin's method, and our own script averages over energy, so counts and shares are approximate.", "A shell's centre is the mean energy of the middle 80% of its filled states, over all its element's atoms, and its marks are the means around their 10% and 90% points. Its count includes its share of the bonds, so a formally empty shell has one too.", "Energies are from the Fermi level, and states are counted down to −12 eV, or −17 for As 4s and As 4p. A shell may have gaps between its marks, so its centre is a mean and needn't be a level. Weight in a distant band can pull a mark far out, and the centre too.", "Densities of states are of both spins, and are converged to about 5%, except beside narrow peaks and in dips. Those at the Fermi level are averaged over about 0.1 eV, so beside a steep edge they take in its tail.", "The rest of the states lies in shells that aren't named, such as most elements' outer s, or in no orbital, as between the atoms. Most metals' empty p shells aren't projected on, so their neighbours' counts and shares take in part of that weight.", "The empty d shell of Sr is projected on for the shares, and not for the counts.", "The d shell of Sr is wide enough to take in part of the neighbours' states, so its weight at the Fermi level can be too high."], "structure": {"cell": {"a": 4.083, "c": 10.945}, "sites": [["Sr", "2a", 0, 0, 0], ["Ni", "4d", 0, 0.5, 0.25], ["As", "4e", 0, 0, 0.3544]], "relaxed_in": "r²SCAN", "starting_structure": "a calculated one from the Materials Project"}, "values": {"filled_shells": {"Ni 3d": {"electrons_per_atom": 8.9, "centre_eV": -2.11, "lower_mark_eV": -3.9, "upper_mark_eV": -0.7}, "As 4s": {"electrons_per_atom": 1.7, "centre_eV": -11.75, "lower_mark_eV": -12.6, "upper_mark_eV": -7.5}, "As 4p": {"electrons_per_atom": 4.1, "centre_eV": -3.92, "lower_mark_eV": -5.7, "upper_mark_eV": -0.9}}, "states_at_the_fermi_level_per_eV_per_atom": 0.63, "mean_states_per_eV_per_atom_in_ranges_from_the_fermi_level": {"−1.5 to 0 eV": 0.78, "−0.3 to 0 eV": 0.67, "0 to 0.3 eV": 0.57, "0 to 1.5 eV": 0.43}, "shares_at_the_fermi_level_percent": {"Ni 3d": 50, "As 4p": 31, "Sr 4d": 12, "As 4s": 2, "the rest": 5}, "states_at_the_fermi_level_per_eV_per_atom_of_its_element": {"Sr 4d": 0.39, "Ni 3d": 0.78, "As 4s": 0.032, "As 4p": 0.49}}, "ground_state": {"method": "r²SCAN", "program": "our DFT code", "energy_above_hull_meV_per_atom": 0, "magnetic_order": "none"}, "notes_on_the_results": {"notes": ["Within 1.5 eV of the Fermi level the density of states, per eV and atom and averaged over about 0.1 eV, is highest (1.39) at the lower end of that range. Within 1.5 eV of the Fermi level it is lowest (0.22) at the upper end of that range."]}, "run_times": {"this_property": ["Our DFT code, r²SCAN single point with density of states, 2 runs (5 atoms, 9×9×9 k-mesh, 17×17×17 k-mesh for the density of states): 18 s each on 4 vCPUs (AMD EPYC).", "Of these, the runs added for the analysis of the shells used 72 vCPU-seconds.", "Of these, the runs added for the analysis of the Fermi level used 72 vCPU-seconds."]}}